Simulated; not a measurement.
{"formula": "Y5MgRh4", "space_group": "P4/mmm", "property": "plasma frequency and Fermi velocity", "method": {"name": "r²SCAN", "program": "The DFT code and BoltzTraP2 26.3.1", "known_error": "In our tests on 28 metals, its plasma frequencies missed the measured ones by 13% in the median and were mostly too high, most of all in the magnets Fe and FeSn, at 1.7 and 2.6 times the measured."}, "notes": ["BoltzTraP2 interpolated the bands from 1600 irreducible k-points. The sums over the Fermi surface are at 300 K, without spin–orbit coupling. The plasma frequency is Drude's, unscreened. All electrons are taken to have one mean free path λ, which isn't calculated. Correlations that make electrons heavier are left out."], "values": {"plasma_frequency_eV": 3.82, "rms_fermi_velocity_1e5_m_per_s": 4.67, "resistivity_times_mean_free_path_1e-16_ohm_m2": 17.5, "lowest_plasma_frequency_eV": 3.24, "highest_plasma_frequency_eV": 4.08, "resistivity_times_mean_free_path_along_best_axis_1e-16_ohm_m2": 15.8, "resistivity_times_mean_free_path_along_worst_axis_1e-16_ohm_m2": 22.3}, "structure": {"cell": {"a": 3.454, "c": 18.034}, "sites": [["Y", "1a", 0, 0, 0], ["Y", "2g", 0, 0, 0.1872], ["Y", "2g", 0, 0, 0.3726], ["Mg", "1d", 0.5, 0.5, 0.5], ["Rh", "2h", 0.5, 0.5, 0.094], ["Rh", "2h", 0.5, 0.5, 0.2841]], "relaxed_in": "r²SCAN", "starting_structure": "a calculated one from the Alexandria database"}, "ground_state": {"method": "r²SCAN", "program": "dft", "energy_above_hull_meV_per_atom": 36, "magnetic_order": "none"}, "notes_on_the_results": {"notes": ["The plasma frequency is 4.08 eV in the ab plane and 3.24 along c, with a root mean square of 3.82. On their own k-mesh, these sums have 0.55 states per eV and atom at the Fermi level.", "The resistivity times λ is 15.8 × 10⁻¹⁶ Ω m² in the ab plane and 22.3 along c, with a harmonic mean of 17.5."]}, "run_times": {"this_property": ["r²SCAN single point with band energies (10 atoms, 256 k-points, bands at 56 k-points): 19 s on 4 vCPUs (AMD EPYC).", "r²SCAN single point with band energies, 9 runs (10 atoms, 256 k-points): from 12 s (bands at 120 k-points) to 26 s (bands at 800 k-points) on 16 vCPUs (AMD EPYC), summing to 2.6 min.", "BoltzTraP2, band interpolation and Boltzmann transport, 5 runs (10 atoms, 11 bands): from 8 s (56 irreducible k-points) to 29 s (1,600 irreducible k-points) on 4 vCPUs (AMD EPYC), summing to 66 s.", "Together these used 48 vCPU-minutes."]}}